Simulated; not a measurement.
{"formula": "As2Se3", "space_group": "P2_1/m", "property": "dielectric response", "method": {"name": "r²SCAN perturbation theory for the field, and r²SCAN+rVV10 finite displacements for the vibrations, at 0 K", "program": "dft", "known_error": "In our tests against measurements, in r²SCAN, electronic permittivities of main-group and closed-shell compounds were typically 4% too high (65 crystals)."}, "notes": ["In our tests on crystals that have gaps under 1.5 eV and no Pb or Bi, the electronic permittivity was up to 40% off.", "The indices and the reflectance, at normal incidence, hold well below the gap and above the vibrations, and the polarisability is by Clausius and Mossotti's relation. A single permittivity is a mean over directions, and the single index and the reflectance follow from the mean electronic permittivity. The principal indices are listed lowest first, and the birefringence is their spread.", "Tensors have x along a and y in the plane of a and b, and a Born tensor is that of the atom at its site's listed position, with a row for each direction of the field. An element's sites are numbered in the structure's order.", "The listed frequencies are harmonic, at Γ and transverse, with each degenerate set given once, and a negative one is imaginary. Stability away from Γ wasn't calculated."], "caution": "Some of these results are doubtful; see the notes after them.", "values": {"static_permittivity": null, "electronic_permittivity": 20.2, "ionic_permittivity": null, "refractive_index": 4.49, "principal_refractive_indices": [3.471, 4.815, 5.026], "birefringence": 1.555, "reflectance_below_the_gap": 0.404, "electronic_polarisability_Å3_per_formula_unit": 24.7, "static_permittivity_tensor": null, "electronic_permittivity_tensor": [[25.2, 0, 0.8], [0, 23.2, 0], [0.8, 0, 12.1]], "born_charges_e": [{"site": "As1", "mean": 2.72, "tensor": [[4.4, 0, 0.45], [0, 3.26, 0], [0.02, 0, 0.51]]}, {"site": "As2", "mean": 5.61, "tensor": [[7.87, 0, -0.3], [0, 7.42, 0], [-0.12, 0, 1.54]]}, {"site": "As3", "mean": 5.8, "tensor": [[7.79, -0.1, 0], [-0.62, 7.79, -0.82], [0.16, -0.26, 1.84]]}, {"site": "As4", "mean": 4.37, "tensor": [[5.16, 0.83, -0.75], [1.04, 6.02, -1.36], [-0.01, -0.8, 1.92]]}, {"site": "As5", "mean": 5.01, "tensor": [[7.19, 0.6, 0.7], [0.46, 5.79, 0.69], [0.55, 0.18, 2.05]]}, {"site": "Se1", "mean": -4.82, "tensor": [[-5.61, 0.58, 0.09], [0.32, -5.51, 0.04], [-0.17, 0.25, -3.35]]}, {"site": "Se2", "mean": -3.21, "tensor": [[-4.45, 0, 0.37], [0, -4.67, 0], [0.06, 0, -0.53]]}, {"site": "Se3", "mean": -3.46, "tensor": [[-5.08, 0, 0.34], [0, -4.84, 0], [0.49, 0, -0.47]]}, {"site": "Se4", "mean": -3.43, "tensor": [[-4.11, 0, 0.02], [0, -4.36, 0], [-0.03, 0, -1.82]]}, {"site": "Se5", "mean": -2.95, "tensor": [[-4.27, 0.43, -0.31], [-0.01, -3.9, -0.14], [-0.32, 0.24, -0.68]]}, {"site": "Se6", "mean": -2.31, "tensor": [[-3.66, -0.48, -0.19], [-0.43, -3.07, 0.13], [-0.21, -0.12, -0.21]]}, {"site": "Se7", "mean": -3.09, "tensor": [[-4.19, -0.29, 0.22], [-0.58, -4.27, -0.08], [-0.08, 0.1, -0.82]]}, {"site": "Se8", "mean": -3.53, "tensor": [[-4.53, 0.12, -0.16], [-0.04, -4.0, 0.87], [-0.21, 0.33, -2.05]]}], "infrared_active_frequencies_cm-1": [-99, -38, -21, 27, 27, 40, 47, 55, 57, 63, 67, 69, 71, 72, 81, 82, 89, 89, 93, 96, 97, 99, 100, 106, 110, 111, 113, 114, 120, 120, 122, 128, 129, 132, 136, 139, 141, 144, 145, 148, 149, 150, 154, 159, 160, 168, 170, 171, 186, 191, 196, 208, 214, 217, 220, 226, 230, 236, 242, 254], "permittivity_that_each_adds": null, "other_optical_frequencies_cm-1": [35, 43, 48, 51, 52, 54, 56, 63, 69, 69, 72, 76, 77, 79, 80, 83, 85, 89, 94, 95, 100, 103, 109, 109, 113, 119, 119, 122, 125, 125, 127, 133, 139, 141, 143, 147, 147, 151, 153, 159, 166, 168, 168, 173, 174, 191, 191, 192, 209, 212, 217, 220, 226, 232, 239, 248, 264], "highest_polar_longitudinal_frequency_cm-1": 256}, "measured": ["Measured on As2Se3 (phase not stated): electronic permittivity 8.8 (along c, 300 K).", "Measured on As2Se3 (phase not stated): electronic permittivity 10.5 (along a, 300 K).", "Measured on As2Se3 (amorphous): refractive index 2.7728 (at 12000 nm).", "Measured on As2Se3 (amorphous): refractive index 2.83."], "structure": {"cell": {"a": 6.52, "b": 15.192, "c": 9.899, "beta": 102.83}, "sites": [["As", "2e", 0.3797, 0.25, 0.2232], ["As", "2e", 0.5867, 0.25, 0.8049], ["As", "4f", 0.0931, 0.1317, 0.8226], ["As", "4f", 0.1026, 0.6186, 0.7974], ["As", "4f", 0.4092, 0.5146, 0.1784], ["Se", "2a", 0, 0, 0], ["Se", "2e", 0.192, 0.25, 0.6608], ["Se", "2e", 0.7517, 0.25, 0.3488], ["Se", "2e", 0.981, 0.25, 0.9773], ["Se", "4f", 0.2139, 0.5025, 0.6602], ["Se", "4f", 0.2576, 0.1275, 0.3503], ["Se", "4f", 0.3054, 0.6229, 0.3409], ["Se", "4f", 0.484, 0.1262, 0.9794]], "relaxed_in": "r²SCAN+rVV10", "starting_structure": "a guess, made by putting other elements into another crystal's structure, and relaxing or resizing it with learned potentials"}, "ground_state": {"method": "r²SCAN+rVV10", "program": "dft", "energy_above_hull_meV_per_atom": 29, "magnetic_order": "none"}, "notes_on_the_results": {"notes": ["Light that passes straight through the layers has indices of 4.815 and 5.017, which differ by 0.202. The least direct gap is only 0.75 eV in r²SCAN+rVV10, whose gaps are usually too narrow, so the electronic permittivity and the figures that grow with it may be too large. In our tests r²SCAN's ε∞ was 7% above measurement in GaAs, but 29% in Cu₂O, whose band edge has d states.", "The static permittivity is too unsure to count as a result. A vibration at Γ is imaginary, at 99i cm⁻¹, so in r²SCAN+rVV10 the crystal would distort, unless zero-point motion or heat holds it. The ions' response holds only at a minimum. Moving the atoms along the vibration at 99i cm⁻¹ would lower the space group to P2_1. From the electrons and the real vibrations alone, the static permittivity would be 84.9 along b, and from 19.1 to 181 in the plane of a and c, with a mean of 94.8. That leaves out a polar vibration that came out imaginary or at zero, so a real crystal's value may be far higher for a field along that vibration's dipole.", "The lowest optical vibration's kinetic energy is 69% As and 31% Se, and the highest one's 60% As and 40% Se.", "By site, the lowest vibration's kinetic energy is 67% As4 and 18% Se1.", "The structure's symmetry forbids piezoelectricity.", "The remaining notes are on the crystal's structure and ground state.", "The crystal lies 29 meV per atom above another structure of this formula, a measured one (COD 9011471) in space group P2_1/c.", "At its size, the gap in r²SCAN+rVV10 is typically 20 to 40% too narrow, by our tests, and can be under half the real one."]}, "run_times": {"this_property": ["r²SCAN+rVV10 finite-difference Γ-point phonons with their ground state (40 atoms, 40 k-points): 82 min on 16 vCPUs (Intel Xeon).", "r²SCAN DFPT permittivity and Born charges with their ground state (40 atoms, 40 k-points, further k-points of its own for the field's response): 17 min on 16 vCPUs (Intel Xeon).", "Together these used 26 vCPU-hours."]}}